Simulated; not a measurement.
{"formula": "SrMgF4", "space_group": "Cmc2_1", "property": "point defect", "of": {"defect": "Li on Mg's site"}, "method": {"name": "DD-RSH-CAM supercell at one k-point, with the atoms held where r²SCAN left them after a search in PBEsol, and corrected for its size", "program": "VASP 6.6.1, with our DFT code for the band gap and the permittivities, and pydefect 0.10.1 for the correction", "known_error": "Four deep acceptors' levels were 0.4 to 1.2 eV deeper than measured."}, "notes": ["Charges from +3 to −1 were calculated, in a supercell of 72 atoms whose images lie 10.9 Å apart. There, at one mean-value k-point, away from Γ, VASP relaxed 20 defect structures with PBEsol, and then, with r²SCAN, the best at each charge that the defect held. A relaxation stops, often at its first step in the second functional, once it is predicted to gain under 4 meV more in the first or 8 meV in the second, and that gain is counted. One that runs out of steps may have up to 50 meV left. The size correction (after Kumagai and Oba) uses a static permittivity of 6.8 to 16.4 by axis.", "Only the nearest neighbours are listed, so longer bonds may be left out.", "In our tests on seven alkali halides, DD-RSH-CAM's gap was within 0.45 eV of the measured one in five, and 0.8 and 1.3 eV too wide in the two fluorides. So this gap may be too wide, and levels may lie nearer one edge or both than is given.", "The remaining notes are on the crystal's structure and ground state.", "The gap of a halide in r²SCAN is typically 25 to 35% too narrow, by our tests."], "caution": "Some of these results are doubtful; see the notes after them.", "values": {"host_band_gap_eV": 13.37, "stable_charges": [0, -1], "further_charges_may_be_stable": true, "transition_levels": [{"charges": "0/-1", "above_valence_band_eV": 4.07, "below_conduction_band_eV": 9.31}]}, "structure": {"cell": {"a": 3.942, "b": 14.403, "c": 5.61}, "sites": [["Sr", "4a", 0, 0.1578, 0], ["Mg", "4a", 0, 0.4156, 0.0532], ["F", "4a", 0, 0.0844, 0.5743], ["F", "4a", 0, 0.2984, 0.2457], ["F", "4a", 0, 0.3384, 0.7684], ["F", "4a", 0, 0.4659, 0.3888]], "relaxed_in": "r²SCAN", "starting_structure": "a measured one from the Crystallography Open Database"}, "ground_state": {"method": "r²SCAN", "program": "our DFT code", "energy_above_hull_meV_per_atom": 18, "magnetic_order": "none"}, "notes_on_the_results": {"notes": ["VASP then ran DD-RSH-CAM on three of the defect's structures and on the perfect cell, with the atoms held. Those are the states that were stable in r²SCAN or might become so, and the hybrid hasn't tested any other charge. The valence-band top is the perfect cell's highest level, moved by r²SCAN's step from its k-point to the true top, and the gap of 13.4 eV is DD-RSH-CAM's by our DFT code. DD-RSH-CAM's share of exact exchange falls from 100% at short range to 48% at long range, which is the inverse of the crystal's electronic permittivity, and is half way between at 0.3 Å.", "As the Fermi level rises through the gap, the defect's charge goes from 0 to −1. (0/−1) lies 4.07 eV above the valence-band top and 9.31 eV below the conduction-band bottom. No positive state was found to be stable in the gap (but no starting structure put a second hole into the first one's distortion).", "Counting from the valence-band top, the study from r²SCAN's energies, in HSE06's gap of 9.1 eV, has (0/−1) at 2.84 eV. That puts (0/−1) 6.28 eV below HSE06's conduction-band bottom. That study's energy at a charge of 0 isn't plain r²SCAN's, whose self-interaction tends to spread a carrier. The trapped hole's energy is taken from its orbital, as calculated in the same structure without that carrier.", "At a charge of −1, it has 6 F at 1.95 to 2.14 Å, where Mg had 6 F at 1.94 to 2.02 Å. At a charge of 0, with one unpaired electron and 98% of the atoms' spin on two F, it has 6 F at 1.91 to 2.19 Å, where Mg had 6 F at 1.94 to 2.02 Å.", "At a charge of 0, DD-RSH-CAM leaves a force of 0.8 eV/Å, net of any in the perfect cell, on an atom, so that state might gain up to some tenths of an eV by relaxing. With self-interaction taken out, the study in r²SCAN traps a hole 2.84 eV from the valence-band top, at a charge of 0. Methods can differ by half an eV or more on such a carrier, even on one structure.", "At a charge of +2, r²SCAN's own state would be stable. It is left out, since this method can't put a further hole's energy on the same footing as the trapped first one's, so the defect may well turn positive.", "Another form of this crystal is 2 meV per atom lower, so this one may be unstable to a distortion that this supercell can't hold."]}, "run_times": {"this_property": ["Our DFT code, r²SCAN DFPT permittivity and Born charges with their ground state (12 atoms, 60 k-points, further k-points of its own for the field's response): 14 s on 4 vCPUs (AMD EPYC 9R14).", "Our DFT code, RPA@r²SCAN dielectric matrix at one q-point with its ground state (12 atoms, 6 k-points, 664 empty bands, 150 eV screening cutoff): 21 s on 16 vCPUs (AMD EPYC).", "Our DFT code, DD-RSH-CAM single point (12 atoms, 36 k-points): 23 s on 16 vCPUs (AMD EPYC).", "Our DFT code, DD-RSH-CAM's screened stand-in single point with band energies (12 atoms, 36 k-points, bands at 3 k-points): 32 s on 16 vCPUs (AMD EPYC).", "Our DFT code, r²SCAN single point (12 atoms, 60 k-points): 10 s on 4 vCPUs (AMD EPYC).", "Our DFT code, HSE06 single point with band energies (12 atoms, 36 k-points, bands at 3 k-points): 34 s on 16 vCPUs (AMD EPYC).", "Our DFT code, r²SCAN single point with band energies (12 atoms, 144 k-points, bands at 4 k-points): 12 s on 4 vCPUs (AMD EPYC).", "Our DFT code, r²SCAN DFPT Γ-point phonons, permittivity and Born charges with their ground state (12 atoms, 60 k-points, further k-points of its own for the field's response): 22 s on 16 vCPUs (AMD EPYC).", "pydefect, finite-size charge corrections, 31 runs: 2 to 3 s each on 4 vCPUs, summing to 71 s.", "Its runs, timed or not, include those on the perfect crystal, and the semilocal search for the defect's structures."]}}